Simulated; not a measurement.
{"formula": "CsMg2Zn2P3", "space_group": "Pmmm", "property": "relaxed structure and formation energy", "method": {"name": "r²SCAN", "program": "dft", "known_error": "On compounds other than oxides and halides in our tests, it missed measured formation enthalpies by 0.06 eV per atom and volumes by 1.6% on average. Its competing phases and elements may have used any of our builds. Put on one zero, their energies agreed within 0.13 meV per atom in nine of ten, but about one magnetic run in fifty ended in another state."}, "notes": ["A learned potential took the relaxation's first steps, and DFT finished it. No distortion of lower symmetry was looked for, except any that an order of spins or orbitals brings, so the crystal may be unstable against one.", "The hull is built from a list of measured and predicted phases of these elements, in the same method. Most of those were relaxed by a learned potential and then loosely by DFT, which in a few left the potential's cell as it was.", "A label such as P1 counts that element's sites, in the structure's order.", "Our list of phases has no other structure of this formula, so none was compared.", "The gap in r²SCAN is typically 20 to 30% too narrow, by our tests."], "values": {"formation_energy_eV_per_atom": -0.637, "energy_above_hull_meV_per_atom": 0, "cohesive_energy_eV_per_atom": 2.79, "band_gap_eV": 1.44, "gap_is_direct": true, "least_direct_gap_eV": 1.44, "density_g_per_cm3": 3.62, "volume_Å3_per_atom": 23.24, "magnetic_order": "none", "dimensions_of_bonding": 3, "is_polar": false, "nearest_neighbours_Å": {"Zn–P": 2.4, "Mg–P": 2.51, "Cs–P": 3.81}, "neighbours": {"Cs": "8 P at 3.81 Å [CsP₈ cube]", "Mg": "4 P (2 at 2.51 and 2 at 2.59 Å) and 4 Zn at 2.98 Å [MgP₄ tetrahedron, angles 104 to 119°]", "Zn": "4 P (2 at 2.40 and 2 at 2.71 Å, the nearest two 117° apart) and 4 Mg at 2.98 Å [ZnP₄ tetrahedron, uneven bonds, angles 106 to 117°]", "P1": "4 Mg at 2.59 Å and 4 Zn at 2.71 Å", "P2": "2 Zn at 2.40 Å, 2 Mg at 2.51 Å and 4 Cs at 3.81 Å"}, "shortest_distances_of_other_pairs_Å": {"Mg–Mg": 3.19, "Zn–Zn": 3.26}, "lowest_mixture_of_other_formulas": [{"formula": "CsMg3ZnP3", "space_group": "Pmm2", "share_of_atoms": 0.5, "formation_energy_eV_per_atom": -0.719, "structure_is_from": "OQMD"}, {"formula": "CsMgZn3P3", "space_group": "Pmm2", "share_of_atoms": 0.5, "formation_energy_eV_per_atom": -0.522, "structure_is_from": "OQMD"}], "energy_above_that_mixture_meV_per_atom": -16}, "structure": {"cell": {"a": 4.092, "b": 4.32, "c": 10.518}, "sites": [["Cs", "1a", 0, 0, 0], ["Mg", "2s", 0.5, 0, 0.3483], ["Zn", "2r", 0, 0.5, 0.345], ["P", "1c", 0, 0, 0.5], ["P", "2t", 0.5, 0.5, 0.2266]], "relaxed_in": "r²SCAN", "before_relaxation": {"source": "a calculated one from the Open Quantum Materials Database", "space_group": "Pmmm", "cell": {"a": 4.119, "b": 4.334, "c": 10.539}, "sites": [["Cs", "1a", 0, 0, 0], ["Mg", "2s", 0.5, 0, 0.3477], ["Zn", "2r", 0, 0.5, 0.346], ["P", "1c", 0, 0, 0.5], ["P", "2t", 0.5, 0.5, 0.2254]]}}, "notes_on_the_results": {"notes": ["Through its 4 P, Mg shares edges with 1 Mg and 4 Zn, and corners with 6 Mg (Mg–P–Mg 104 to 180°) and 4 Zn. Through its 4 P, Zn shares edges with 4 Mg and 1 Zn, and corners with 4 Mg and 6 Zn (Zn–P–Zn 106 to 180°). That count leaves out Cs.", "The formation energy is relative to bcc Cs, hcp Mg, hcp Zn and black P (measured enthalpies usually start from red P or else from white P, which lies higher).", "The relaxed crystal is itself among the listed phases, one from OQMD.", "No moments survive from a start with parallel spins.", "The band gap is direct, at Γ."]}, "run_times": {"relaxation_and_ground_state": ["The learned potential PET-MAD, first guess at the structure, which DFT may not use (8 atoms): 17 s on 4 vCPUs (AMD EPYC).", "r²SCAN single point, 2 runs (8 atoms): 8 s (60 k-points, spin-polarised) and 8 s (210 k-points) on 4 vCPUs (AMD EPYC).", "r²SCAN relaxation (8 atoms, 60 k-points, 5 steps): 10 s on 4 vCPUs (AMD EPYC).", "r²SCAN single point with band energies, 2 runs (8 atoms, 60 k-points): 6 s (bands at 8 k-points) and 9 s (bands at 84 k-points) on 4 vCPUs.", "Together these used 3.9 vCPU-minutes."]}}